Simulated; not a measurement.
{"formula": "Sr2Zn2AsP2", "space_group": "C2/m", "property": "electric field gradients and quadrupole couplings", "method": {"name": "r²SCAN", "program": "dft", "known_error": "In our tests on 74 crystals, 83 quadrupole couplings of various elements lay typically 10% from the measured ones, and within 25% four times in five, though small ones can be far off."}, "notes": ["The gradients are for atoms at rest. Vzz is the tensor's principal value of largest size. A coupling is the size of eQVzz/h, for the isotope's tabulated quadrupole moment Q (Stone, IAEA, INDC(NDS)-0833, 2021). A site's number counts its element's sites in the structure's order."], "caution": "Some of these results are doubtful; see the notes after them.", "values": {"sites": {"Sr1": {"Vzz_1e21_V_per_m2": 1.96, "asymmetry": 0.76, "isotope": "87Sr", "quadrupole_coupling_size_MHz": 14.4, "highest_NQR_line_MHz": 2.29}, "Sr2": {"Vzz_1e21_V_per_m2": 2.23, "asymmetry": 0.87, "isotope": "87Sr", "quadrupole_coupling_size_MHz": 16.4, "highest_NQR_line_MHz": 2.56}, "Zn1": {"Vzz_1e21_V_per_m2": 3.59, "asymmetry": 0.21, "isotope": "67Zn", "quadrupole_coupling_size_MHz": 10.6, "highest_NQR_line_MHz": 3.15}, "Zn2": {"Vzz_1e21_V_per_m2": 3.18, "asymmetry": 0.5, "isotope": "67Zn", "quadrupole_coupling_size_MHz": 9.39, "highest_NQR_line_MHz": 2.7}, "As": {"Vzz_1e21_V_per_m2": 29.9, "asymmetry": 0.6, "Vzz_axis": "towards a neighbouring As", "isotope": "75As", "quadrupole_coupling_size_MHz": 225, "highest_NQR_line_MHz": 119}, "P1": {"Vzz_1e21_V_per_m2": -1.94, "asymmetry": 0.18}, "P2": {"Vzz_1e21_V_per_m2": -2.93, "asymmetry": 0.75}}}, "structure": {"cell": {"a": 15.97, "b": 4.178, "c": 11.759, "beta": 126.03}, "sites": [["Sr", "4i", 0.1114, 0, 0.4521], ["Sr", "4i", 0.2346, 0, 0.8399], ["Zn", "4i", 0.0891, 0, 0.1488], ["Zn", "4i", 0.4629, 0, 0.1802], ["As", "4i", 0.4256, 0, 0.3737], ["P", "4i", 0.107, 0, 0.9571], ["P", "4i", 0.3525, 0, 0.7114]], "relaxed_in": "r²SCAN", "starting_structure": "a calculated one, made by putting other elements into a structure from the Materials Project or the Crystallography Open Database and relaxing it with the learned potential PET-OMat"}, "ground_state": {"method": "r²SCAN", "program": "dft", "energy_above_hull_meV_per_atom": 13, "magnetic_order": "none"}, "notes_on_the_results": {"notes": ["By Löwdin's projections, As's p orbital along the axis of Vzz holds 0.98 electrons, and the two across it 1.46 each on average. These counts move charge from anions to cations, so they compare only between sites with like neighbours, and to about 0.03 electron. In our tests such counts followed large changes of a gradient, but not always those of about 10%.", "Where the asymmetry is near 1, Vzz's sign and axis say little.", "The remaining notes are on the crystal's structure and ground state.", "In r²SCAN, a gap as narrow as this crystal's is often half the real one, or less."]}, "run_times": {"this_property": ["r²SCAN single point with electric field gradients (14 atoms, 135 k-points): 8 s on 16 vCPUs (AMD EPYC).", "r²SCAN single point (14 atoms, 135 k-points): 13 s on 16 vCPUs (AMD EPYC).", "Together these used 5.6 vCPU-minutes."]}}